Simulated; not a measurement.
{"formula": "SrPd12Si6", "space_group": "R-3m", "property": "orbital make-up of the electronic states", "method": {"name": "r²SCAN, with Löwdin's projections of the states", "program": "our DFT code", "known_error": "In our tests on 61 crystals, our DFT code and VASP agreed within 0.05 eV on a centre and 1 point on a share nine times in ten, but another choice of orbitals often changes a share by 10 to 60% of itself, and typically moves a centre by 0.1 eV, or by 0.3 for an early metal's d and 0.7 for a metal's p."}, "notes": ["Our DFT code projects the states on free atoms' orbitals, made orthogonal by Löwdin's method, and our own script averages over energy, so counts and shares are approximate.", "A shell's centre is the mean energy of the middle 80% of its filled states, over all its element's atoms, and its marks are the means around their 10% and 90% points. Its count includes its share of the bonds, so a formally empty shell has one too.", "Energies are from the Fermi level, and states are counted down to −12 eV, or −17 for Si 3p. A shell may have gaps between its marks, so its centre is a mean and needn't be a level. Weight in a distant band can pull a mark far out, and the centre too.", "Densities of states are of both spins, and are converged to about 5%, except beside narrow peaks and in dips. Those at the Fermi level are averaged over about 0.1 eV, so beside a steep edge they take in its tail.", "The rest of the states lies in shells that aren't named, such as most elements' outer s, or in no orbital, as between the atoms. Most metals' empty p shells aren't projected on, so their neighbours' counts and shares take in part of that weight.", "The empty d shell of Sr is projected on for the shares, and not for the counts.", "The d shell of Sr is wide enough to take in part of the neighbours' states, so its weight at the Fermi level can be too high."], "values": {"filled_shells": {"Pd 4d": {"electrons_per_atom": 9.3, "centre_eV": -3.83, "lower_mark_eV": -6.0, "upper_mark_eV": -1.9}, "Si 3p": {"electrons_per_atom": 2.8, "centre_eV": -4.43, "lower_mark_eV": -6.7, "upper_mark_eV": -0.7}}, "states_at_the_fermi_level_per_eV_per_atom": 0.42, "mean_states_per_eV_per_atom_in_ranges_from_the_fermi_level": {"−1.5 to 0 eV": 0.34, "−0.3 to 0 eV": 0.29, "0 to 0.3 eV": 0.39, "0 to 1.5 eV": 0.31}, "shares_at_the_fermi_level_percent": {"Si 3p": 37, "Pd 4d": 37, "Sr 4d": 9, "the rest": 16}, "states_at_the_fermi_level_per_eV_per_atom_of_its_element": {"Sr 4d": 0.74, "Pd 4d": 0.25, "Si 3p": 0.49}}, "structure": {"cell": {"a": 11.237, "c": 8.409}, "sites": [["Sr", "3a", 0, 0, 0], ["Pd", "18g", 0.3731, 0, 0.5], ["Pd", "18h", 0.0897, 0.9103, 0.3544], ["Si", "18h", 0.1447, 0.8553, 0.6093]], "relaxed_in": "r²SCAN", "starting_structure": "a calculated one from the Alexandria database"}, "ground_state": {"method": "r²SCAN", "program": "our DFT code", "energy_above_hull_meV_per_atom": 31, "magnetic_order": "none"}, "notes_on_the_results": {"notes": ["Within 1.5 eV of the Fermi level the density of states, per eV and atom and averaged over about 0.1 eV, is highest (0.49) at the lower end of that range. Within 1.5 eV of the Fermi level it is lowest (0.21) at +1.35 eV."]}, "run_times": {"this_property": ["Our DFT code, r²SCAN single point with density of states, 2 runs (19 atoms, 6×6×6 k-mesh, 11×11×11 k-mesh for the density of states): 46 to 47 s each on 16 vCPUs (AMD EPYC).", "Of these, the runs added for the analysis of the shells (methods run: r²SCAN) used 12 vCPU-minutes.", "Of these, the runs added for the analysis of the Fermi level (methods run: r²SCAN) used 13 vCPU-minutes.", "A calculation may also rest on runs that weren't added for it."]}}